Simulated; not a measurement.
{"formula": "Y3Zn4Al2", "space_group": "C2/m", "property": "electric field gradients and quadrupole couplings", "method": {"name": "r²SCAN", "program": "dft", "known_error": "In our tests on 74 crystals, 83 quadrupole couplings of various elements lay typically 10% from the measured ones, and within 25% four times in five, though small ones can be far off."}, "notes": ["The gradients are for atoms at rest. Vzz is the tensor's principal value of largest size. A coupling is the size of eQVzz/h, for the isotope's tabulated quadrupole moment Q (Stone, IAEA, INDC(NDS)-0833, 2021). A site's number counts its element's sites in the structure's order."], "caution": "Some of these results are doubtful; see the notes after them.", "values": {"sites": {"Y1": {"Vzz_1e21_V_per_m2": -4.01, "asymmetry": 0.61}, "Y2": {"Vzz_1e21_V_per_m2": -3.72, "asymmetry": 0.15}, "Zn1": {"Vzz_1e21_V_per_m2": 6.35, "asymmetry": 0.02, "isotope": "67Zn", "quadrupole_coupling_size_MHz": 18.7, "highest_NQR_line_MHz": 5.62}, "Zn2": {"Vzz_1e21_V_per_m2": 6.7, "asymmetry": 0.15, "isotope": "67Zn", "quadrupole_coupling_size_MHz": 19.8, "highest_NQR_line_MHz": 5.9}, "Al": {"Vzz_1e21_V_per_m2": 2.38, "asymmetry": 0.14, "Vzz_axis": "at 84° to its shortest bond (to Zn)", "isotope": "27Al", "quadrupole_coupling_size_MHz": 8.43, "highest_NQR_line_MHz": 2.52}}}, "structure": {"cell": {"a": 10.544, "b": 4.428, "c": 8.476, "beta": 111.82}, "sites": [["Y", "2a", 0, 0, 0], ["Y", "4i", 0.3383, 0, 0.3257], ["Zn", "4i", 0.0718, 0, 0.4066], ["Zn", "4i", 0.2833, 0, 0.9515], ["Al", "4i", 0.3795, 0, 0.7144]], "relaxed_in": "r²SCAN", "starting_structure": "a calculated one from the Alexandria database"}, "ground_state": {"method": "r²SCAN", "program": "dft", "energy_above_hull_meV_per_atom": 5, "magnetic_order": "none"}, "notes_on_the_results": {"notes": ["By Löwdin's projections, Al's p orbital along the axis of Vzz holds 0.97 electrons, and the two across it 1.05 each on average. These counts move charge from anions to cations, so they compare only between sites with like neighbours, and to about 0.03 electron. In our tests an imbalance of under 0.2 electron followed the gradient poorly.", "At Y1, Y2, Zn1 and Zn2, a coarser mesh of k-points may change the gradient by up to a quarter, or by 0.04 × 10²¹ V/m² where it is small."]}, "run_times": {"this_property": ["r²SCAN single point with electric field gradients, 2 runs (9 atoms): 17 s (1,152 k-points) and 29 s (2,304 k-points) on 16 vCPUs (AMD EPYC).", "r²SCAN single point (9 atoms, 576 k-points): 12 s on 16 vCPUs (AMD EPYC).", "Together these used 15 vCPU-minutes."]}}